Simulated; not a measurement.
{"material": "β-Al₀.₅Ga₁.₅O₃/β-Al₁.₅Ga₀.₅O₃ on β-Al₀.₅Ga₁.₅O₃(−201)", "family": "junctions of β-Ga₂O₃'s alloys", "design": {"substrate": "beta-Al0.5Ga1.5O3", "face": "-201", "first": "beta-Al0.5Ga1.5O3", "second": "beta-Al1.5Ga0.5O3"}, "junction": "β-Al₀.₅Ga₁.₅O₃/β-Al₁.₅Ga₀.₅O₃ on β-Al₀.₅Ga₁.₅O₃(−201)", "structure": "β-gallia", "substrate": "β-Al₀.₅Ga₁.₅O₃", "face": "(−201)", "method": {"program": "dft", "version": "0.2.0 for most permittivities and relaxations of superlattices", "settings": "PAW at 520 eV. Each layer is relaxed in r²SCAN as a strained bulk crystal. Its band edges are those of a dielectric-dependent hybrid, which is PBE0 with its share of exact exchange set once to the inverse of the layer's electronic permittivity in r²SCAN. r²SCAN adds the shifts from a finer k-mesh and from spin–orbit coupling. The potentials at the atoms of an r²SCAN superlattice line up the two layers, whose middles are held while the interfaces relax, and the barriers are the mean of its two interfaces'."}, "check_against_measurements": {"summary": "The barrier for electrons was compared with 10 measured junctions of β-(Al,Ga)₂O₃ on β-Ga₂O₃ (Bhuiyan et al., 2020, 2021 and 2023; Wakabayashi et al., 2018), each a valence offset from photoemission plus measured gaps, with up to 52% Al, which was rounded to eighths. Its mean error was 0.07 eV in a value and 0.12 eV in a change between two junctions, but nine of the ten come from one laboratory and are uncertain by 0.15 to 0.2 eV, and four are on (100), which isn't offered here since its calculated value depends by up to 0.2 eV on where the alloy's cell is cut. The barrier for holes, on which the type of alignment rests, failed its check, and the face's effect, alloys with In or more Al, other substrates and the gaps are unchecked.", "properties": {"barrier for electrons": {"bar": "met", "least_change_taken_as_resolved": "0.2 eV"}}, "failed": {"barrier for holes": "an error in a change of 0.133 eV, against a bar of 0.06 and 0.125 for predicting no change"}}, "warnings": "An alloy is one small ordered cell, the interfaces are undoped, and the atoms don't vibrate. Whether a layer could be grown, or would relax its strain, separate or take another structure, is untested.", "definitions": "The barrier for electrons is the second layer's conduction edge less the first's, and that for holes is the first's valence edge less the second's. Of the four methods, the last is the result, and the only one that the check against measurements speaks of. The substrate only sets the lattice in the plane. Strain is positive under tension, against a lattice that in an alloy is interpolated linearly between calculated ones.", "barriers_from_the_first_layer_into_the_second_eV": {"r²SCAN": {"electrons": 0.817, "holes": 0.074}, "HSE06": {"electrons": 0.759, "holes": 0.116}, "dielectric-dependent hybrid": {"electrons": 0.887, "holes": 0.351}, "that hybrid with spin–orbit coupling": {"electrons": 0.887, "holes": 0.351}}, "calculated_alignment": "straddling (type I)", "layers": [{"material": "β-Al₀.₅Ga₁.₅O₃", "is_an_ordered_model_of_an_alloy": true, "strains_along_the_cell_vectors_in_the_plane_percent": [0.0, 0.0], "principal_strains_in_the_plane_percent": [0.0, 0.0], "strain_along_the_growth_percent": -0.04, "mean_bonds_A": {"Al–O": 1.941, "Ga–O": 1.99, "Ga–O in tetrahedra": 1.843}, "electronic_permittivity_r2scan": 3.56, "share_of_exact_exchange": 0.281, "orbitals_of_the_edges_r2scan": {"valence": {"O 2p": 0.984, "Ga 3d": 0.011}, "conduction": {"O 2s": 0.307, "O 2p": 0.046, "Al 3s": 0.075, "Ga 4s": 0.559, "Ga 4p": 0.012}}, "gap_eV": {"r²SCAN": 3.37, "HSE06": 4.502, "dielectric-dependent hybrid": 5.553, "that hybrid with spin–orbit coupling": 5.554}, "structure_before_relaxing_A": {"symbols": ["O", "O", "O", "O", "O", "O", "O", "O", "O", "O", "O", "O", "Al", "Ga", "Al", "Ga", "Ga", "Ga", "Ga", "Ga"], "cell": [[14.598322, 0.0, 0.0], [0.0, 3.007, 0.0], [3.398324, 0.0, 4.651937]], "positions": [[3.262946, 0.0, 1.00947], [10.562107, 1.5035, 1.00947], [12.93723, 0.0, 1.023426], [5.638069, 1.5035, 1.023426], [8.141324, 0.0, 1.232763], [15.440485, 1.5035, 1.232763], [9.855323, 0.0, 3.419173], [2.556162, 1.5035, 3.419173], [5.059416, 0.0, 3.62851], [12.358577, 1.5035, 3.62851], [14.7337, 0.0, 3.642466], [7.434539, 1.5035, 3.642466], [4.983819, 0.0, 0.027912], [12.28298, 1.5035, 0.027912], [13.012827, 0.0, 4.624025], [5.713666, 1.5035, 4.624025], [14.592828, 0.0, 1.790996], [7.293667, 1.5035, 1.790996], [3.403818, 0.0, 2.860941], [10.702979, 1.5035, 2.860941]]}, "structure_after_relaxing_A": {"symbols": ["O", "O", "O", "O", "O", "O", "O", "O", "O", "O", "O", "O", "Al", "Ga", "Al", "Ga", "Ga", "Ga", "Ga", "Ga"], "cell": [[14.598322, 0.0, 0.0], [0.0, 3.007, 0.0], [3.409314, 0.0, 4.650172]], "positions": [[3.338374, 0.0, 0.98453], [10.512331, 1.5035, 1.007306], [12.917642, -0.0, 1.042019], [5.651701, 1.5035, 0.962062], [8.175895, 0.0, 1.195284], [15.456874, 1.5035, 1.225825], [9.831742, -0.0, 3.454888], [2.550763, 1.5035, 3.424346], [5.089994, 0.0, 3.608153], [12.355935, 1.5035, 3.68811], [14.669262, -0.0, 3.665642], [7.495305, 1.5035, 3.642866], [5.008278, 0.0, 0.000463], [12.252828, 1.5035, 0.022596], [12.999359, -0.0, 4.649708], [5.754809, 1.5035, 4.627576], [14.579031, -0.0, 1.806134], [7.297231, 1.5035, 1.777911], [3.428606, 0.0, 2.844038], [10.710405, 1.5035, 2.872261]]}}, {"material": "β-Al₁.₅Ga₀.₅O₃", "is_an_ordered_model_of_an_alloy": true, "strains_along_the_cell_vectors_in_the_plane_percent": [1.91, 2.21], "principal_strains_in_the_plane_percent": [1.91, 2.21], "strain_along_the_growth_percent": -1.3, "mean_bonds_A": {"Al–O": 1.952, "Al–O in tetrahedra": 1.783, "Ga–O in tetrahedra": 1.849}, "electronic_permittivity_r2scan": 3.18, "share_of_exact_exchange": 0.314, "orbitals_of_the_edges_r2scan": {"valence": {"O 2p": 0.976, "Al 3p": 0.011}, "conduction": {"O 2s": 0.3, "O 2p": 0.08, "Al 3s": 0.277, "Al 3p": 0.014, "Ga 4s": 0.328}}, "gap_eV": {"r²SCAN": 4.261, "HSE06": 5.378, "dielectric-dependent hybrid": 6.791, "that hybrid with spin–orbit coupling": 6.791}, "structure_before_relaxing_A": {"symbols": ["O", "O", "O", "O", "O", "O", "O", "O", "O", "O", "O", "O", "Al", "Al", "Al", "Al", "Al", "Ga", "Al", "Ga"], "cell": [[14.598322, 0.0, 0.0], [0.0, 3.007, 0.0], [3.303268, 0.0, 4.519707]], "positions": [[3.242319, 0.0, 0.980777], [10.54148, 1.5035, 0.980777], [12.916318, 0.0, 0.994336], [5.617157, 1.5035, 0.994336], [8.116134, 0.0, 1.197722], [15.415295, 1.5035, 1.197722], [9.785456, 0.0, 3.321985], [2.486295, 1.5035, 3.321985], [4.985272, 0.0, 3.525372], [12.284433, 1.5035, 3.525372], [14.659271, 0.0, 3.538931], [7.36011, 1.5035, 3.538931], [4.983249, 0.0, 0.027118], [12.28241, 1.5035, 0.027118], [12.918341, 0.0, 4.492589], [5.61918, 1.5035, 4.492589], [14.556231, 0.0, 1.740087], [7.25707, 1.5035, 1.740087], [3.345359, 0.0, 2.77962], [10.64452, 1.5035, 2.77962]]}, "structure_after_relaxing_A": {"symbols": ["O", "O", "O", "O", "O", "O", "O", "O", "O", "O", "O", "O", "Al", "Al", "Al", "Al", "Al", "Ga", "Al", "Ga"], "cell": [[14.598322, 0.0, 0.0], [0.0, 3.007, 0.0], [3.406111, 0.0, 4.515587]], "positions": [[3.259738, -0.0, 1.01648], [10.627415, 1.5035, 0.944037], [13.019596, 0.0, 0.917111], [5.612834, 1.5035, 0.965994], [8.207339, 0.0, 1.146687], [15.421788, 1.5035, 1.209119], [9.797094, -0.0, 3.3689], [2.582644, 1.5035, 3.306468], [4.984837, -0.0, 3.598476], [12.391599, 1.5035, 3.549593], [14.744694, 0.0, 3.499107], [7.377017, 1.5035, 3.57155], [4.926134, -0.0, 0.033638], [12.319213, 1.5035, -0.013476], [13.078299, 0.0, 4.48195], [5.685219, 1.5035, 4.529064], [14.609784, 0.0, 1.700887], [7.295832, 1.5035, 1.701969], [3.394649, 0.0, 2.8147], [10.7086, 1.5035, 2.813618]]}}], "superlattice": {"thicknesses_A": {"β-Al₀.₅Ga₁.₅O₃": 14.0, "β-Al₁.₅Ga₀.₅O₃": 13.5}, "atoms_held": [1, 4, 7, 10, 13, 16, 19, 22, 25, 28, 31, 34, 37, 40, 43, 46, 49, 52, 55, 58, 61, 64, 67, 70, 73, 76, 79, 82, 85, 88, 91, 94, 97, 100, 103, 106, 109, 112, 115, 118], "structure_before_relaxing_A": {"symbols": ["O", "O", "O", "O", "O", "O", "O", "O", "O", "O", "O", "O", "O", "O", "O", "O", "O", "O", "O", "O", "O", "O", "O", "O", "O", "O", "O", "O", "O", "O", "O", "O", "O", "O", "O", "O", "Al", "Al", "Al", "Ga", "Ga", "Ga", "Al", "Al", "Al", "Ga", "Ga", "Ga", "Ga", "Ga", "Ga", "Ga", "Ga", "Ga", "Ga", "Ga", "Ga", "Ga", "Ga", "Ga", "O", "O", "O", "O", "O", "O", "O", "O", "O", "O", "O", "O", "O", "O", "O", "O", "O", "O", "O", "O", "O", "O", "O", "O", "O", "O", "O", "O", "O", "O", "O", "O", "O", "O", "O", "O", "Al", "Al", "Al", "Al", "Al", "Al", "Al", "Al", "Al", "Al", "Al", "Al", "Al", "Al", "Al", "Ga", "Ga", "Ga", "Al", "Al", "Al", "Ga", "Ga", "Ga"], "cell": [[14.598322, 0.0, 0.0], [0.0, 3.007, 0.0], [5.847953, 0.0, 27.497277]], "positions": [[3.338374, 0.0, 0.98453], [6.747688, 0.0, 5.634702], [10.157002, 0.0, 10.284874], [10.512331, 1.5035, 1.007306], [13.921645, 1.5035, 5.657478], [2.732637, 1.5035, 10.30765], [12.917642, 0.0, 1.042019], [1.728634, 0.0, 5.692191], [5.137948, 0.0, 10.342363], [5.651701, 1.5035, 0.962062], [9.061015, 1.5035, 5.612234], [12.470329, 1.5035, 10.262406], [8.175895, 0.0, 1.195284], [11.585209, 0.0, 5.845456], [14.994523, 0.0, 10.495628], [0.858552, 1.5035, 1.225825], [4.267866, 1.5035, 5.875997], [7.67718, 1.5035, 10.526169], [9.831742, 0.0, 3.454888], [13.241056, 0.0, 8.10506], [16.65037, 0.0, 12.755232], [2.550763, 1.5035, 3.424346], [5.960077, 1.5035, 8.074518], [9.369391, 1.5035, 12.72469], [5.089994, 0.0, 3.608153], [8.499308, 0.0, 8.258325], [11.908622, 0.0, 12.908497], [12.355935, 1.5035, 3.68811], [15.765249, 1.5035, 8.338282], [4.576241, 1.5035, 12.988454], [14.669262, 0.0, 3.665642], [3.480254, 0.0, 8.315814], [6.889568, 0.0, 12.965986], [7.495305, 1.5035, 3.642866], [10.904619, 1.5035, 8.293038], [14.313933, 1.5035, 12.94321], [5.008278, 0.0, 0.000463], [8.417592, 0.0, 4.650635], [11.826906, 0.0, 9.300807], [12.252828, 1.5035, 0.022596], [1.06382, 1.5035, 4.672768], [4.473134, 1.5035, 9.32294], [12.999359, 0.0, 4.649708], [16.408673, 0.0, 9.29988], [5.219665, 0.0, 13.950052], [5.754809, 1.5035, 4.627576], [9.164123, 1.5035, 9.277748], [12.573437, 1.5035, 13.92792], [14.579031, 0.0, 1.806134], [3.390023, 0.0, 6.456306], [6.799337, 0.0, 11.106478], [7.297231, 1.5035, 1.777911], [10.706545, 1.5035, 6.428083], [14.115859, 1.5035, 11.078255], [3.428606, 0.0, 2.844038], [6.83792, 0.0, 7.49421], [10.247234, 0.0, 12.144382], [10.710405, 1.5035, 2.872261], [14.119719, 1.5035, 7.522433], [2.930711, 1.5035, 12.172605], [13.48768, 0.0, 14.966996], [16.893791, 0.0, 19.482583], [5.70158, 0.0, 23.99817], [6.257035, 1.5035, 14.894553], [9.663146, 1.5035, 19.41014], [13.069257, 1.5035, 23.925727], [8.649216, 0.0, 14.867627], [12.055327, 0.0, 19.383214], [15.461438, 0.0, 23.898801], [15.840776, 1.5035, 14.91651], [4.648565, 1.5035, 19.432097], [8.054676, 1.5035, 23.947684], [3.836959, 0.0, 15.097203], [7.24307, 0.0, 19.61279], [10.649181, 0.0, 24.128377], [11.051408, 1.5035, 15.159635], [14.457519, 1.5035, 19.675222], [17.86363, 1.5035, 24.190809], [5.426714, 0.0, 17.319416], [8.832825, 0.0, 21.835003], [12.238936, 0.0, 26.35059], [12.810586, 1.5035, 17.256984], [16.216697, 1.5035, 21.772571], [19.622808, 1.5035, 26.288158], [15.212779, 0.0, 17.548992], [18.61889, 0.0, 22.064579], [7.426679, 0.0, 26.580166], [8.021219, 1.5035, 17.500109], [11.42733, 1.5035, 22.015696], [14.833441, 1.5035, 26.531283], [10.374314, 0.0, 17.449623], [13.780425, 0.0, 21.96521], [17.186536, 0.0, 26.480797], [17.604959, 1.5035, 17.522066], [6.412748, 1.5035, 22.037653], [9.818859, 1.5035, 26.55324], [15.154076, 0.0, 13.984154], [3.961865, 0.0, 18.499741], [7.367976, 0.0, 23.015328], [7.948833, 1.5035, 13.93704], [11.354944, 1.5035, 18.452627], [14.761055, 1.5035, 22.968214], [8.707919, 0.0, 18.432466], [12.11403, 0.0, 22.948053], [15.520141, 0.0, 27.46364], [15.913161, 1.5035, 18.47958], [19.319272, 1.5035, 22.995167], [2.279108, 1.5035, 0.013477], [10.239404, 0.0, 15.651403], [13.645515, 0.0, 20.16699], [17.051626, 0.0, 24.682577], [17.523774, 1.5035, 15.652485], [6.331563, 1.5035, 20.168072], [9.737674, 1.5035, 24.683659], [13.622591, 0.0, 16.765216], [17.028702, 0.0, 21.280803], [5.836491, 0.0, 25.79639], [6.33822, 1.5035, 16.764134], [9.744331, 1.5035, 21.279721], [13.150442, 1.5035, 25.795308]]}, "structure_after_relaxing_A": {"symbols": ["O", "O", "O", "O", "O", "O", "O", "O", "O", "O", "O", "O", "O", "O", "O", "O", "O", "O", "O", "O", "O", "O", "O", "O", "O", "O", "O", "O", "O", "O", "O", "O", "O", "O", "O", "O", "Al", "Al", "Al", "Ga", "Ga", "Ga", "Al", "Al", "Al", "Ga", "Ga", "Ga", "Ga", "Ga", "Ga", "Ga", "Ga", "Ga", "Ga", "Ga", "Ga", "Ga", "Ga", "Ga", "O", "O", "O", "O", "O", "O", "O", "O", "O", "O", "O", "O", "O", "O", "O", "O", "O", "O", "O", "O", "O", "O", "O", "O", "O", "O", "O", "O", "O", "O", "O", "O", "O", "O", "O", "O", "Al", "Al", "Al", "Al", "Al", "Al", "Al", "Al", "Al", "Al", "Al", "Al", "Al", "Al", "Al", "Ga", "Ga", "Ga", "Al", "Al", "Al", "Ga", "Ga", "Ga"], "cell": [[14.598322, 0.0, 0.0], [0.0, 3.007, 0.0], [5.847953, 0.0, 27.497277]], "positions": [[3.274133, -0.0, 0.983399], [6.747688, 0.0, 5.634702], [10.155081, 0.0, 10.291248], [10.536478, 1.5035, 1.004899], [13.921645, 1.5035, 5.657478], [2.733193, 1.5035, 10.306148], [12.952576, 0.0, 1.019432], [1.728634, 0.0, 5.692191], [5.141567, 0.0, 10.346377], [5.618254, 1.5035, 0.993714], [9.061015, 1.5035, 5.612234], [12.468365, 1.5035, 10.261776], [8.170888, -0.0, 1.196725], [11.585208, 0.0, 5.845456], [14.994447, 0.0, 10.501274], [0.911156, 1.5035, 1.231681], [4.267866, 1.5035, 5.875997], [7.671783, 1.5035, 10.510301], [9.831817, -0.0, 3.449242], [13.241055, 0.0, 8.10506], [16.655376, 0.0, 12.753791], [2.556159, 1.5035, 3.440215], [5.960077, 1.5035, 8.074518], [9.316786, 1.5035, 12.718835], [5.086375, -0.0, 3.604139], [8.499308, 0.0, 8.258325], [11.873688, -0.0, 12.931084], [12.357899, 1.5035, 3.68874], [15.765249, 1.5035, 8.338282], [4.609688, 1.5035, 12.956802], [14.671183, -0.0, 3.659268], [3.480254, 0.0, 8.315814], [6.953809, 0.0, 12.967117], [7.494749, 1.5035, 3.644368], [10.904619, 1.5035, 8.293038], [14.289786, 1.5035, 12.945617], [4.952054, -0.0, 0.047227], [8.417592, 0.0, 4.650635], [11.824101, -0.0, 9.302194], [12.282793, 1.5035, -0.001399], [1.06382, 1.5035, 4.672768], [4.477468, 1.5035, 9.324188], [13.002163, 0.0, 4.648322], [16.408672, 0.0, 9.29988], [5.275888, 0.0, 13.903289], [5.750474, 1.5035, 4.626328], [9.164123, 1.5035, 9.277748], [12.543471, 1.5035, 13.951915], [14.615052, 0.0, 1.795897], [3.390023, 0.0, 6.456306], [6.808253, 0.0, 11.10802], [7.286635, 1.5035, 1.782475], [10.706545, 1.5035, 6.428083], [14.111001, 1.5035, 11.076349], [3.419689, -0.0, 2.842496], [6.83792, 0.0, 7.49421], [10.211212, -0.0, 12.154619], [10.715263, 1.5035, 2.874167], [14.119719, 1.5035, 7.522433], [2.941307, 1.5035, 12.168041], [13.554389, 0.0, 14.967058], [16.893792, 0.0, 19.482583], [5.704408, -0.0, 23.994648], [6.232049, 1.5035, 14.898652], [9.663146, 1.5035, 19.41014], [13.068351, 1.5035, 23.927142], [8.612909, -0.0, 14.885534], [12.055327, 0.0, 19.383214], [15.457085, -0.0, 23.894632], [15.874598, 1.5035, 14.883728], [4.648565, 1.5035, 19.432097], [8.057175, 1.5035, 23.947818], [3.842702, 0.0, 15.096871], [7.24307, 0.0, 19.61279], [10.650086, -0.0, 24.12168], [10.997691, 1.5035, 15.153022], [14.45752, 1.5035, 19.675222], [17.865878, 1.5035, 24.204364], [5.425809, 0.0, 17.326113], [8.832825, 0.0, 21.835003], [12.233193, -0.0, 26.350922], [12.808339, 1.5035, 17.243429], [16.216697, 1.5035, 21.772571], [19.676526, 1.5035, 26.294771], [15.217132, 0.0, 17.553161], [18.61889, 0.0, 22.064579], [7.462986, 0.0, 26.562259], [8.01872, 1.5035, 17.499975], [11.42733, 1.5035, 22.015696], [14.799619, 1.5035, 26.564065], [10.371487, 0.0, 17.453145], [13.780426, 0.0, 21.96521], [17.119828, -0.0, 26.480735], [17.605866, 1.5035, 17.520651], [6.412748, 1.5035, 22.037653], [9.843846, 1.5035, 26.549141], [15.211264, 0.0, 13.934506], [3.961865, 0.0, 18.49974], [7.370973, 0.0, 23.013444], [7.915239, 1.5035, 13.957763], [11.354944, 1.5035, 18.452626], [14.756548, 1.5035, 22.966889], [8.704922, -0.0, 18.434349], [12.11403, 0.0, 22.948052], [15.462953, -0.0, 27.513287], [15.917669, 1.5035, 18.480904], [19.319273, 1.5035, 22.995166], [2.312703, 1.5035, -0.007247], [10.20126, -0.0, 15.658951], [13.645515, 0.0, 20.16699], [17.041034, -0.0, 24.68239], [17.534717, 1.5035, 15.64835], [6.331564, 1.5035, 20.168072], [9.743488, 1.5035, 24.684572], [13.633183, 0.0, 16.765403], [17.028702, 0.0, 21.280803], [5.874635, 0.0, 25.788842], [6.332407, 1.5035, 16.763221], [9.744332, 1.5035, 21.279721], [13.1395, 1.5035, 25.799443]]}}, "run_times": ["r²SCAN relaxation of a strained layer in the DFT code, 2 runs (20 atoms): 19 to 23 s each on 16 vCPUs (AMD EPYC).", "r²SCAN bands and permittivity of a strained layer in the DFT code, 2 runs (20 atoms): 30 to 104 s each on 16 vCPUs (AMD EPYC, Intel Xeon).", "r²SCAN, HSE06, dielectric-dependent hybrid and spin–orbit levels of a strained layer in the DFT code, 2 runs (20 atoms): 27 to 35 s each on 16 vCPUs (AMD EPYC).", "r²SCAN relaxation of the superlattice (120 atoms): 51 s on 16 vCPUs (Intel Xeon)."]}